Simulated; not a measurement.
{"formula": "SrCeO3", "space_group": "Pnma", "property": "Seebeck coefficient against doping and temperature", "of": {"carriers": "electrons"}, "method": {"name": "Boltzmann equation at a constant relaxation time, on r²SCAN's bands with spin–orbit coupling", "program": "The DFT code and BoltzTraP2 26.3.1", "known_error": "In our only tests with gaps over 1 eV in r²SCAN, on three oxides and TiCoSb, whose gaps reach 2.2 eV, it fell short of all 14 measured coefficients, typically by a third. Our checks add no k-points between the lines that a note describes, so a value can occasionally be off by several times what they show, above all where many bands cross near an edge, as in a supercell."}, "notes": ["Each mass is that of one parabolic band with as many electrons and the same conductivity or Seebeck coefficient.", "The values without an axis are for grains of all orientations side by side.", "While one sign of carrier conducts, the coefficient depends on how the relaxation time changes with energy, and not on its length. The second set of values has scattering in proportion to the density of states, which in doped crystals missed measurements by more, nearly always falling short, and sometimes had the wrong sign.", "Doping only moves the Fermi level in the static crystal's bands, which is crude at 10²¹ per cm³. Phonon drag and polarons are left out, and whether the crystal can be so doped or so heated isn't calculated.", "The remaining notes are on the crystal's structure and ground state.", "The gap in r²SCAN is typically 20 to 30% too narrow, by our tests."], "caution": "Some of these results are doubtful; see the notes after them.", "structure": {"cell": {"a": 6.172, "b": 8.599, "c": 6.008}, "sites": [["Sr", "4c", 0.0479, 0.25, 0.4864], ["Ce", "4a", 0, 0, 0], ["O", "4c", 0.4542, 0.25, 0.6083], ["O", "8d", 0.2015, 0.5585, 0.7009]], "relaxed_in": "r²SCAN", "starting_structure": "a calculated one from the Materials Project"}, "values": {"net_doping_per_cm3": [1e+18, 1e+19, 1e+20, 1e+21], "seebeck_coefficient_microvolt_per_K": {"300 K": [-842, -644, -445, -245], "600 K": [-939, -741, -542, -347], "900 K": [-1005, -807, -609, -412]}, "seebeck_coefficient_with_scattering_by_density_of_states_microvolt_per_K": {"300 K": [-821, -623, -424, -227], "600 K": [-980, -781, -583, -390], "900 K": [-1036, -838, -640, -442]}, "seebeck_coefficient_by_axis_microvolt_per_K": {"a": {"300 K": [-840, -641, -443, -244], "600 K": [-958, -760, -562, -367], "900 K": [-1025, -827, -628, -432]}, "b": {"300 K": [-837, -638, -440, -240], "600 K": [-916, -718, -520, -323], "900 K": [-982, -784, -585, -389]}, "c": {"300 K": [-855, -657, -458, -259], "600 K": [-957, -759, -561, -365], "900 K": [-1017, -819, -621, -424]}}, "conductivity_over_relaxation_time_1e18_per_ohm_m_s": {"300 K": [0.00025, 0.0025, 0.025, 0.23], "600 K": [0.00014, 0.0014, 0.014, 0.14], "900 K": [0.00015, 0.0015, 0.015, 0.15]}, "conductivity_over_relaxation_time_by_axis_1e18_per_ohm_m_s": {"a": {"300 K": [0.00019, 0.0019, 0.019, 0.18], "600 K": [0.00012, 0.0012, 0.012, 0.12], "900 K": [0.00014, 0.0014, 0.014, 0.14]}, "b": {"300 K": [0.00037, 0.0037, 0.037, 0.34], "600 K": [0.0002, 0.002, 0.02, 0.19], "900 K": [0.00018, 0.0018, 0.018, 0.18]}, "c": {"300 K": [0.00018, 0.0018, 0.018, 0.17], "600 K": [0.00012, 0.0012, 0.012, 0.12], "900 K": [0.00013, 0.0013, 0.013, 0.13]}}, "fermi_level_above_the_conduction_band_bottom_eV": {"300 K": [-0.22, -0.16, -0.1, -0.04], "600 K": [-0.48, -0.36, -0.24, -0.12], "900 K": [-0.74, -0.57, -0.39, -0.21]}, "conductivity_mass_in_electron_masses": {"300 K": [110, 110, 110, 120], "600 K": [190, 190, 200, 200], "900 K": [190, 190, 190, 190]}, "seebeck_mass_in_electron_masses": {"300 K": [15, 15, 15, 14], "600 K": [16, 16, 16, 16], "900 K": [18, 18, 18, 18]}, "highest_power_factor_over_relaxation_time_1e10_W_per_m_K2_s": {"300 K": 1.4, "600 K": 1.7, "900 K": 2.5}, "doping_at_that_power_factor_per_cm3": {"300 K": 1e+21, "600 K": 1e+21, "900 K": 1e+21}, "seebeck_coefficient_at_that_power_factor_microvolt_per_K": {"300 K": -245, "600 K": -347, "900 K": -412}, "gap_of_these_bands_eV": 2.39}, "ground_state": {"method": "r²SCAN", "program": "dft", "energy_above_hull_meV_per_atom": 21, "magnetic_order": "none"}, "notes_on_the_results": {"notes": ["The electrons are so heavy that they may hop rather than move in bands, which the calculation assumes.", "The bands have a gap of 2.39 eV, against a gap of 2.58 eV without spin–orbit coupling. r²SCAN puts empty f bands too low and filled ones too high, so these results would be unreliable if the narrow f bands of Ce lay near a band edge, which this calculation doesn't tell.", "Within 0.3 eV of their bottom, the conduction bands have minima at Γ (one valley), at the zone-boundary point k = (0.5, 0, 0.5) (one valley, 0.02 eV higher), at Γ (one valley, 0.05 eV higher), at the zone-boundary point k = (0.5, 0, 0.5) (one valley, 0.05 eV higher) and further off at other points. Here k is in the reciprocal axes of the conventional cell. Valleys with a barrier of under 15 meV between them count as one. Where two bands cross, the interpolation can make the crossing look like a valley.", "The electrons are so heavy that their band is probably the f band of Ce, so these values are unreliable.", "The sums count the calculated bands' states within 1.2 eV of the band edges, with BoltzTraP2's limit on the Fermi function's argument (fd._FD_XMAX) set to 60. For the second set, our script finds the mean squared velocity at each energy in bins of 0.005 meV, on up to eight randomly shifted k-meshes.", "BoltzTraP2 interpolated the bands from 252 k-points that symmetry leaves distinct, and misses further points near the edges by about 1 meV. The crystal's lattice planes lie up to 8.6 Å apart, so each k-point near a band edge was put on a line of 12 across the zone, at right angles to those planes. As a check, the sums were repeated with lines of half as many, and with a Fourier series that is smoother from one line to the next, each time with other random shifts. That changes the given tables of Seebeck coefficients and conductivities by 2% or less, with a coefficient's size taken as at least 86 μV/K and at most 500.", "The highest power factor is sought among the dopings of 10¹⁷ to 10²¹ per cm³ that give the coefficient the carriers' own sign, and leave the Fermi level within 0.5 eV of the gap. At 300, 600 and 900 K it is still rising at one of those limits.", "The remaining notes are on the crystal's structure and ground state.", "Learned potentials relaxed some other structures of this formula and put them higher, and DFT didn't calculate them, so one may still be lower."]}, "run_times": {"this_property": ["r²SCAN+SOC single point with band energies (20 atoms, 36 k-points, bands at 32 k-points): 8.7 min on 4 vCPUs (AMD EPYC).", "r²SCAN+SOC single point with band energies (20 atoms, 36 k-points, bands at 66 k-points): 12 s on one H100 GPU.", "r²SCAN+SOC single point with band energies (20 atoms, 36 k-points, bands at 184 k-points): 14 min on 16 vCPUs (Intel Xeon).", "BoltzTraP2, band interpolation and Boltzmann transport, 3 runs (20 atoms, 46 bands): from 25 s (132 irreducible k-points) to 37 s (252 irreducible k-points) on 4 vCPUs (AMD EPYC), summing to 94 s.", "BoltzTraP2, band interpolation and search for valleys (20 atoms, 46 bands, 74 irreducible k-points): 2 s on 4 vCPUs (AMD EPYC).", "Together these used 4.5 vCPU-hours and 12 s of an H100."]}}